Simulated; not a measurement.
{"formula": "PaF4", "space_group": "P-42_1c", "property": "electric field gradients and quadrupole couplings", "method": {"name": "r²SCAN", "program": "dft", "known_error": "In our tests on 74 crystals, none a known magnet or with a U, 83 quadrupole couplings lay typically 10% from the measured ones, but small ones can be far off, and in four salts with nearly degenerate d orbitals Fe's Mössbauer splittings were mostly 1.6 to 3 times too large."}, "notes": ["The gradients are for atoms at rest. Vzz is the tensor's principal value of largest size.", "Spin–orbit coupling is left out, which can move the gradients at and beside Pa. In our tests it moved some heavy elements' by next to nothing, and Bi's in Bi₂Se₃ by over half.", "The gradients are those of the magnetic state, whose order, uneven filling of the orbitals or slight distortion can give a site a gradient or an asymmetry that the structure's symmetry forbids. Where it makes a site's atoms differ, the largest is given.", "The remaining notes are on the crystal's structure and ground state.", "Few compounds of Pa have been made, so a missing competing phase is likelier than usual.", "A partly filled 5f shell has several states in r²SCAN, and a calculation can end in one that is up to 0.1 eV per atom above the lowest, with another gap and another ranking of the magnetic orders.", "r²SCAN puts the filled 5f levels of protactinium too high and the empty ones too low, so the real gap may be much wider than r²SCAN's, as it was by 1.5 to 2 eV in our tests of three dioxides.", "With spin–orbit coupling a gap in r²SCAN is usually too narrow, so it needn't be nearer the real one than the gap without.", "r²SCAN can choose the wrong magnetic order, or give one to a crystal that really has none."], "caution": "The crystal's structure or ground state is in some doubt; see the notes after the results.", "values": {"sites": {"Pa": {"Vzz_1e21_V_per_m2": null}, "F": {"Vzz_1e21_V_per_m2": 6.26, "asymmetry": 0.01, "Vzz_axis": "at 15° to its shortest bond (to Pa)"}}}, "structure": {"cell": {"a": 5.101, "c": 5.301}, "sites": [["Pa", "2a", 0, 0, 0], ["F", "8e", 0.17, 0.2568, 0.3289]], "relaxed_in": "r²SCAN", "starting_structure": "a calculated one from the Open Quantum Materials Database"}, "ground_state": {"method": "r²SCAN", "program": "dft", "energy_above_hull_meV_per_atom": 7, "magnetic_order": "ferromagnetic", "kind_of_order_is_decided_in_this_method": false}, "notes_on_the_results": {"notes": ["In 10²¹ V/m², Vzz comes out as −4.52 (asymmetry 0.00) at Pa. That isn't given as a value, since the f shell may be partly filled, and this calculation can't be relied on for which of its orbitals are filled.", "Among the atoms of F, Vzz lies along 8 different directions.", "By Löwdin's projections, F's p orbital along the axis of Vzz holds 1.78 electrons, and the two across it 1.88 each on average. These counts move charge from anions to cations, so they compare only between sites with like neighbours, and to about 0.03 electron. In our tests an imbalance of under 0.2 electron followed the gradient poorly.", "The remaining notes are on the crystal's structure and ground state.", "The crystal lies 7 meV per atom above another structure of this formula, one built by analogy with a form of ZrF₄, in space group P2_1/c.", "The ground state's moments on protactinium are the spins alone, without the orbital moments that spin–orbit coupling brings. The real moments on protactinium, and their order, may be quite different, or they may vanish.", "The magnetic order is undecided, since the lowest states are too close to rank with confidence.", "The gap depends on the order: in r²SCAN and on the same k-points, another state, with opposed spins and no net moment, has a gap that is 0.21 eV wider."]}, "run_times": {"this_property": ["r²SCAN single point with electric field gradients (10 atoms, 288 k-points, spin-polarised): 69 s on 4 vCPUs (Intel Xeon).", "r²SCAN single point (10 atoms, 288 k-points, spin-polarised): 68 s on 4 vCPUs (Intel Xeon).", "Together these used 9.1 vCPU-minutes."]}}